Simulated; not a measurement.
{"formula": "FeAuF6", "space_group": "R-3", "property": "band gap and magnetic moments under pressure", "method": {"name": "r²SCAN+U (U = 2.5 eV on Fe), from cells of slightly less and more volume with the shape and atoms relaxed, at 0 K", "program": "dft", "known_error": "In our tests of r²SCAN on nine mostly stiff crystals without moments, the gap's dE/d ln V was on average 1.0 eV from the measured one and its dE/dP 7 meV per GPa, though a soft crystal's error per GPa can be many times that, and those tests say nothing of a magnet's slopes."}, "notes": ["The slopes leave out spin–orbit coupling, which can change them.", "The remaining notes are on the crystal's structure and ground state.", "r²SCAN+U can choose the wrong magnetic order, or give one to a crystal that really has none."], "caution": "Some of these results are doubtful; see the notes after them.", "structure": {"cell": {"a": 5.136, "c": 14.135}, "sites": [["Fe", "3a", 0, 0, 0], ["Au", "3b", 0, 0, 0.5], ["F", "18f", 0.0168, 0.3735, 0.7457]], "relaxed_in": "r²SCAN+U (U = 2.5 eV on Fe)", "starting_structure": "a calculated one, made by putting other elements into a structure from the Materials Project or the Crystallography Open Database and relaxing it with the learned potential PET-OMat"}, "values": {"gap_slope_with_pressure_meV_per_GPa": 35.2, "gap_slope_with_log_volume_eV": -0.77, "least_direct_gap_slope_with_log_volume_eV": -1.09, "log_moment_slope_with_log_volume": -0.08, "hydrostatic_bulk_modulus_GPa": 21.7}, "ground_state": {"method": "r²SCAN+U", "program": "dft", "energy_above_hull_meV_per_atom": 88, "band_gap_eV": 1.3, "band_gap_with_spin_orbit_eV": 1.22, "magnetic_order": "ferrimagnetic"}, "notes_on_the_results": {"notes": ["With 2% less and more volume (steps of 0.02 in ln V), and the shape and atoms relaxed, in the same magnetic order, the pressure changes by +0.46 and −0.41 GPa, which is a bulk modulus of 21.7 GPa. Each 1% of volume changes a by 0.56% and c by −0.12%.", "The r²SCAN+U gap changes by +15 meV when squeezed and by −16 meV when stretched, so dE/d ln V is −0.77 eV and dE/dP is 35.2 meV per GPa.", "The least direct gap changes by +21 meV when squeezed and by −23 meV when stretched, so its dE/d ln V is −1.09 eV and its dE/dP is 50.3 meV per GPa.", "The integral of the spin density's size, which is 0.77 μB per atom, changes by +0.16% when squeezed and by −0.17% when stretched, so d ln m/d ln V is −0.08. The net moment doesn't change.", "A slope of under 1 eV in the volume is within the method's error, so even its sign is unsure.", "The remaining notes are on the crystal's structure and ground state.", "The crystal has moments on Au, which has no U, and in our tests on such compounds the gap in r²SCAN+U was typically a third of HSE06's."]}, "run_times": {"this_property": ["r²SCAN+U relaxation in a fixed cell, 5 runs (8 atoms, 432 k-points, spin-polarised): from 6 s (1 step) to 15 s (4 steps) on 16 vCPUs, summing to 57 s.", "r²SCAN+U single point with band energies, 3 runs (8 atoms, 432 k-points, spin-polarised): from 5 s to 15 s (both of those: bands at 52 k-points) on 16 vCPUs, summing to 28 s.", "Together these used 23 vCPU-minutes."]}}